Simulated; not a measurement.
{"title": "AsH₃(g) + H* → AsH₂* + H₂(g), at a surface Si atom on H-covered Si(110)", "sort": "exchange with a surface group", "process": "epitaxy on Si from the vapour, or its doping, pretreatment or contamination", "equation": "AsH₃(g) + H* → AsH₂* + H₂(g)", "surface": "H-covered Si(110): unreconstructed. Each dangling bond bears H. The site is a surface Si atom. In the equation, * marks a group on the surface.", "molecules": ["arsine"], "series": [{"series": "exchange with a surface group, as the reaction changes (crystal: Si; face: (110); cover of the other sites: H; at a surface Si atom)", "what_changes": "the reaction", "here": "AsH₃(g) + H* → AsH₂* + H₂(g)"}, {"series": "exchange with a surface group, as the face changes (reaction: AsH₃(g) + H* → AsH₂* + H₂(g); crystal: Si; cover of the other sites: H)", "what_changes": "the face", "here": "(110), at a surface Si atom"}, {"series": "exchange with a surface group, as the crystal changes (reaction: AsH₃(g) + H* → AsH₂* + H₂(g); face: (110); cover of the other sites: H)", "what_changes": "the crystal", "here": "Si, at a surface Si atom"}], "method": {"slab": "The slab has 5 atomic layers, and was built at the bulk's r²SCAN+rVV10 lattice constants. Its lowest layer is held, as is the underside's ending of H. The top's reconstruction and cover were chosen, and weren't tested against others. For this record DFT relaxed all but the 24 held atoms of the slab's 84 (Si₆₀H₂₄), in a periodic cell of 11.53 by 10.87 Å at 90° (1.25 nm²) that is 27.5 Å high.", "dft": "Plane-wave PAW DFT in our DFT code, with a cutoff of 510 eV (around which the plane waves fade out), a 2×2 mesh of k-points shifted from Γ by 0.5 and 0.5 of a step, Gaussian smearing of 0.02 eV and a dipole correction. Each gas is one molecule in a box, at the same cutoff. Structures were converged on r²SCAN+rVV10's own forces, to 0.03 eV/Å unless a doubt says otherwise, by our optimiser, in which a learned potential only chooses the next point. Each energy is then a single point with a search for lower electronic states, magnetic ones included. The values in HSE06-D3(BJ), rev-vdW-DF2, RPBE and ωB97M-V are such single points on r²SCAN+rVV10's structures, and not those methods' own minima or saddles. RPBE has no dispersion term, so can put a state that dispersion binds, as it does a large adsorbed molecule, far too high.", "search": "Paths were searched with the potential PET-MAD (PET-MAD-S 1.6, learned from r²SCAN without spin), with D3(BJ) added. From 1 choice of reacting atoms it relaxed 112 poses with the bonds half made, tried to climb from 22 of them to saddles, and drove the bonds from 10 other starts, and found 26 paths, repeats included. 5 of the lowest paths were then tried in DFT. The record gives one that runs downhill from the gas if there is one, and otherwise the lowest, preferring those without side reactions. Each saddle has a negative curvature in DFT, and was followed down on both sides. A lower path, or another reaction altogether, may exist. Any barrier between the gas and the path's start wasn't searched for in DFT.", "clusters": "A value “on a cluster” is the slab's in ωB97M-V, plus the named method's less ωB97M-V's on H13AsSi4, which is cut from each structure around the reacting atoms, with H on its 7 cut bonds. A gas is its own cluster. Those runs are our DFT code's, all-electron and scalar-relativistic, with the functionals in x2c-TZVPPall with added diffuse functions, and with no counterpoise correction. CCSD(T) is on restricted Hartree–Fock orbitals, with a frozen core and frozen natural orbitals, in x2c-TZVPPall, and MP2 adds the step to x2c-QZVPPall with diffuse functions, without extrapolating. Whatever the cluster leaves out, such as most of a molecule's binding by dispersion, stays the hybrid's. As a test of the cut, the change from r²SCAN+rVV10 to ωB97M-V in the barrier differs by 0.02 eV between cluster and slab, or 1% of that value.", "zero_point_terms": "They are harmonic, from the vibrations of 11 atoms at and around the reacting bonds, with all the others held. Each is for r²SCAN+rVV10's own states, and needn't suit a method whose value is between others.", "warnings": "The optimiser's points go through the program's interface for dynamics, which can warn of a trajectory's energy whenever the search jumps to an unrelated structure. A real change of electronic state at a given structure shows against its single point, and is then listed as a doubt."}, "known_errors": ["This sort of step hasn't been checked against measurements. Where 17 of our saddles' energies from the gas were set against experiments, mostly for small molecules on silicon and metals, r²SCAN+rVV10 was off by 0.38 eV on average (70% of their mean size), and too low in 16. On the same structures the error was 0.30 eV (55%) in rev-vdW-DF2, 0.28 eV (51%) in RPBE.", "In 94 random steps of this kind, a second search with two to four times the tries found a path more than 0.1 eV lower, or one with no barrier, in 6, where barriers averaged 1.0 eV. Six slower ones hadn't ended, and neither search can find a mechanism that wasn't among its routes.", "On our structures, mostly of non-metals, VASP's single points repeated 133 of r²SCAN+rVV10's barriers to 0.008 eV on average (1% of their mean size), and 159 reaction energies to 0.012 eV (1%). A finer k-mesh moved such values by under 0.01 eV on average (under 1%), and by 0.17 eV at most.", "Energies are electronic ones, extrapolated to no smearing, with no zero-point, thermal or entropy terms and no spin–orbit coupling. They hold for this slab and coverage, and the slab's size wasn't varied for this case."], "reacting_bonds": {"site_and_mechanism": "the two bonds swap partners", "bonds_to_form": ["As85–Si5", "H86–H83"], "bonds_to_break": ["As85–H86", "Si5–H83"]}, "outcome": "One saddle was found on the path.", "values": [{"quantity": "barrier", "definition": "The energy of the saddle less that of the path's start.", "eV": {"r²SCAN+rVV10": 2.07, "CCSD(T) on a cluster": 2.43, "HSE06-D3(BJ)": 2.07, "rev-vdW-DF2": 1.92, "RPBE": 2.14, "ωB97M-V": 2.46}, "agreement": "The slab's 4 methods with dispersion span 0.54 eV, or 26% of r²SCAN+rVV10's value.", "zero_point_term_to_add_eV": {"r²SCAN+rVV10": -0.07}}, {"quantity": "saddle's energy from the gas", "definition": "The energy of the saddle less that of the reactants apart. It's negative where the saddle lies below the gas's level.", "eV": {"r²SCAN+rVV10": 1.92, "CCSD(T) on a cluster": 2.24, "HSE06-D3(BJ)": 1.86, "rev-vdW-DF2": 1.77, "RPBE": 2.22, "ωB97M-V": 2.27}, "agreement": "The slab's 4 methods with dispersion agree on the sign, and span 0.50 eV, or 26% of r²SCAN+rVV10's value. RPBE, without dispersion, has the same sign as r²SCAN+rVV10.", "zero_point_term_to_add_eV": {"r²SCAN+rVV10": -0.04}}, {"quantity": "reverse barrier", "definition": "The energy of the saddle less that of the path's end.", "eV": {"r²SCAN+rVV10": 2.31, "CCSD(T) on a cluster": 2.66, "HSE06-D3(BJ)": 2.4, "rev-vdW-DF2": 2.2, "RPBE": 2.23, "ωB97M-V": 2.65}, "agreement": "The slab's 4 methods with dispersion span 0.45 eV, or 19% of r²SCAN+rVV10's value.", "zero_point_term_to_add_eV": {"r²SCAN+rVV10": 0.0}}, {"quantity": "largest rise", "definition": "Each method's own largest rise from one state to a later one, between the reactants and the products, among the states that it calculated. In r²SCAN+rVV10 it's from the path's start to the saddle.", "eV": {"r²SCAN+rVV10": 2.07, "CCSD(T) on a cluster": 2.43, "HSE06-D3(BJ)": 2.07, "rev-vdW-DF2": 1.92, "RPBE": 2.22, "ωB97M-V": 2.46}, "agreement": "The slab's 4 methods with dispersion span 0.54 eV, or 26% of r²SCAN+rVV10's value.", "zero_point_term_to_add_eV": {"r²SCAN+rVV10": -0.07}}, {"quantity": "adsorption energy", "definition": "The energy of the path's start less that of the reactants apart. It's negative where the gas binds, before it reacts. Only places near the reacting sites were searched.", "eV": {"r²SCAN+rVV10": -0.15, "CCSD(T) on a cluster": -0.18, "HSE06-D3(BJ)": -0.22, "rev-vdW-DF2": -0.15, "RPBE": 0.08, "ωB97M-V": -0.18}, "agreement": "The slab's 4 methods with dispersion agree on the sign, and span 0.07 eV, or 47% of r²SCAN+rVV10's value. RPBE, without dispersion, has the opposite sign to r²SCAN+rVV10.", "zero_point_term_to_add_eV": {"r²SCAN+rVV10": 0.03}}, {"quantity": "reaction energy", "definition": "The energy of the products apart less that of the reactants apart. It's negative where the step releases energy. The surface after was relaxed from this path's end, and may not be in its lowest form.", "eV": {"r²SCAN+rVV10": -0.36, "CCSD(T) on a cluster": -0.35, "HSE06-D3(BJ)": -0.49, "rev-vdW-DF2": -0.38, "RPBE": -0.03, "ωB97M-V": -0.32}, "agreement": "The slab's 4 methods with dispersion agree on the sign, and span 0.17 eV, or 47% of r²SCAN+rVV10's value.", "zero_point_term_to_add_eV": {"r²SCAN+rVV10": -0.09}}, {"quantity": "reaction energy before anything leaves", "definition": "The energy of the path's end less that of the reactants apart.", "eV": {"r²SCAN+rVV10": -0.39, "CCSD(T) on a cluster": -0.41, "HSE06-D3(BJ)": -0.55, "rev-vdW-DF2": -0.43, "RPBE": -0.01, "ωB97M-V": -0.38}, "agreement": "The slab's 4 methods with dispersion agree on the sign, and span 0.17 eV, or 44% of r²SCAN+rVV10's value.", "zero_point_term_to_add_eV": {"r²SCAN+rVV10": -0.04}}, {"quantity": "desorption energy of what leaves", "definition": "The energy of the products apart less that of the path's end. It includes the surface's relaxation afterwards, and no barrier to it was searched for.", "eV": {"r²SCAN+rVV10": 0.04, "CCSD(T) on a cluster": 0.06, "HSE06-D3(BJ)": 0.06, "rev-vdW-DF2": 0.05, "RPBE": -0.02, "ωB97M-V": 0.06}, "agreement": "The slab's 4 methods with dispersion agree on the sign, and span 0.02 eV.", "zero_point_term_to_add_eV": {"r²SCAN+rVV10": -0.05}}], "rate_constants": {"about": "log₁₀ of rates in s⁻¹ over one saddle at one site, by harmonic transition-state theory. Each takes its method's energies, and r²SCAN+rVV10's quantum vibrations of the atoms that the zero-point terms cover, with those under 50 cm⁻¹ raised to that. The spread is that of the methods with dispersion. It isn't the whole error, since tunnelling, other paths, anharmonic motion and the other atoms' entropy are left out. None is given where a barrier is too low for the theory, or from a molecule that the method binds by under 3kT. They haven't been checked against measurements, and aren't rates of growth or etching.", "tables": [{"of": "From the gas over the saddle. It's for a free site and an ideal gas at 1 Torr, and holds while adsorbed molecules mostly desorb again. None is given where they would mostly fill the site.", "rates": [{"celsius": 400, "log10_per_second": {"r²SCAN+rVV10": -11.4, "CCSD(T) on a cluster": -13.9, "HSE06-D3(BJ)": -11.0, "rev-vdW-DF2": -10.3, "RPBE": -13.7, "ωB97M-V": -14.1}, "spread_in_decades": 3.8}, {"celsius": 600, "log10_per_second": {"r²SCAN+rVV10": -8.0, "CCSD(T) on a cluster": -9.9, "HSE06-D3(BJ)": -7.7, "rev-vdW-DF2": -7.2, "RPBE": -9.8, "ωB97M-V": -10.1}, "spread_in_decades": 2.9}, {"celsius": 800, "log10_per_second": {"r²SCAN+rVV10": -5.9, "CCSD(T) on a cluster": -7.4, "HSE06-D3(BJ)": -5.6, "rev-vdW-DF2": -5.2, "RPBE": -7.3, "ωB97M-V": -7.5}, "spread_in_decades": 2.3}, {"celsius": 1000, "log10_per_second": {"r²SCAN+rVV10": -4.3, "CCSD(T) on a cluster": -5.6, "HSE06-D3(BJ)": -4.1, "rev-vdW-DF2": -3.8, "RPBE": -5.5, "ωB97M-V": -5.7}, "spread_in_decades": 1.9}]}, {"of": "From the path's start over the saddle. The molecule can desorb instead, so this doesn't rank gases by how readily they react.", "rates": [{"celsius": 400, "log10_per_second": {"r²SCAN+rVV10": null, "CCSD(T) on a cluster": null, "HSE06-D3(BJ)": -3.0, "rev-vdW-DF2": null, "RPBE": null, "ωB97M-V": null}}]}]}, "states": {"about": "All of these are r²SCAN+rVV10's, unless a key names another method. An atom's number is its place in the cell, and a bonded neighbour is any atom within about 1.3 times the sum of the covalent radii, which at a saddle can be a mere contact. Energies count from the surface before the step, with any arriving gas far away. An imaginary wavenumber is from DFT's curvature along a direction that the optimiser's model gave, so its size is a lower limit. Stiff vibrations are the harmonic ones above 1300 cm⁻¹, of the atoms around the reacting bonds alone. Bader's charges are left out where their basins were doubtful, and on a slab with covalent bonds between like atoms, where their signs can mislead. Löwdin's are on another scale, and are too positive by the electrons that their orbitals miss, as their mean shows. A slab's gap and edges are those of the whole thin slab at its k-points, surface states and underside included, so they aren't the material's own. Those points omit Γ, so they can overstate even the slab's gap, and serve only to compare states. Where a molecule has no bound empty level, its LUMO is a state of its box. The dipole is the whole cell's, and is positive where its positive end is on top.", "in_order": [{"state": "the surface before the step", "is": "a minimum", "lengths_Å": {"Si5–H83": 1.5}, "stiff_vibrations_per_cm": [2146, 2147, 2152], "bonded_neighbours_Å": {"Si5": "H83 1.50, Si2 2.34, Si3 2.34, Si17 2.35", "H83": "Si5 1.50"}, "loewdin_charges_e": {"Si5": 0.14, "H83": -0.05, "mean of all atoms": 0.04}, "gap_eV": {"r²SCAN+rVV10": 2.07, "HSE06-D3(BJ)": 2.5}, "band_edges_from_the_vacuum_eV": {"r²SCAN+rVV10": {"highest_filled": -5.29, "lowest_empty": -3.23}, "HSE06-D3(BJ)": {"highest_filled": -5.52, "lowest_empty": -3.02}}, "dipole_e_Å": 0.0}, {"state": "the arriving gas", "is": "a molecule of AsH₃", "lengths_Å": {"As85–H86": 1.52}, "stiff_vibrations_per_cm": [2189, 2204, 2204], "bonded_neighbours_Å": {"As85": "H88 1.52, H87 1.52, H86 1.52", "H86": "As85 1.52"}, "loewdin_charges_e": {"As85": 0.09, "H86": 0.03, "mean of all atoms": 0.04}, "homo_lumo_gap_eV": {"r²SCAN+rVV10": 6.79, "HSE06-D3(BJ)": 6.85}}, {"state": "the path's start", "is": "a minimum", "energy_eV": -0.15, "lengths_Å": {"As85–Si5": 4.88, "H86–H83": 2.92, "As85–H86": 1.52, "Si5–H83": 1.5}, "stiff_vibrations_per_cm": [2143, 2146, 2151, 2179, 2194, 2195], "bonded_neighbours_Å": {"Si5": "H83 1.50, Si2 2.34, Si3 2.35, Si17 2.35", "H83": "Si5 1.50", "As85": "H86 1.52, H87 1.52, H88 1.52", "H86": "As85 1.52"}, "loewdin_charges_e": {"Si5": 0.14, "H83": -0.05, "As85": 0.09, "H86": 0.01, "mean of all atoms": 0.04}, "gap_eV": {"r²SCAN+rVV10": 2.06, "HSE06-D3(BJ)": 2.5}, "dipole_e_Å": -0.01}, {"state": "the saddle", "is": "a saddle", "energy_eV": 1.92, "lengths_Å": {"As85–Si5": 2.83, "H86–H83": 0.94, "As85–H86": 1.82, "Si5–H83": 1.82}, "angles_deg": {"H86–As85–Si5": 63, "H83–Si5–As85": 54, "As85–H86–H83": 108, "Si5–H83–H86": 134}, "imaginary_wavenumber_per_cm": 899, "stiff_vibrations_per_cm": [1838, 1992, 2146, 2153, 2199], "bonded_neighbours_Å": {"Si5": "H83 1.82, Si3 2.34, Si2 2.34, Si17 2.37, As85 2.83", "H83": "H86 0.94, Si5 1.82", "As85": "H87 1.51, H88 1.56, H86 1.82, Si5 2.83", "H86": "H83 0.94, As85 1.82"}, "loewdin_charges_e": {"Si5": 0.13, "H83": -0.04, "As85": 0.05, "H86": 0.08, "mean of all atoms": 0.04}, "gap_eV": {"r²SCAN+rVV10": 1.89, "HSE06-D3(BJ)": 2.33}, "dipole_e_Å": -0.02}, {"state": "the path's end", "is": "a minimum", "energy_eV": -0.39, "lengths_Å": {"As85–Si5": 2.4, "H86–H83": 0.74, "As85–H86": 3.96, "Si5–H83": 5.33}, "stiff_vibrations_per_cm": [2144, 2146, 2152, 2170, 4392], "bonded_neighbours_Å": {"Si5": "Si3 2.34, Si2 2.34, Si17 2.36, As85 2.40", "H83": "H86 0.74", "As85": "H87 1.52, H88 1.52, Si5 2.40", "H86": "H83 0.74"}, "loewdin_charges_e": {"Si5": 0.11, "H83": 0.03, "As85": 0.01, "H86": 0.04, "mean of all atoms": 0.04}, "gap_eV": {"r²SCAN+rVV10": 2.05, "HSE06-D3(BJ)": 2.48}, "dipole_e_Å": 0.0}, {"state": "the surface after the step", "is": "a minimum", "lengths_Å": {"As85–Si5": 2.4}, "stiff_vibrations_per_cm": [2143, 2146, 2151, 2169], "bonded_neighbours_Å": {"Si5": "Si3 2.34, Si2 2.34, Si17 2.36, As85 2.40", "As85": "H87 1.52, H88 1.52, Si5 2.40"}, "loewdin_charges_e": {"Si5": 0.11, "As85": 0.01, "mean of all atoms": 0.04}, "gap_eV": {"r²SCAN+rVV10": 2.05, "HSE06-D3(BJ)": 2.48}, "band_edges_from_the_vacuum_eV": {"r²SCAN+rVV10": {"highest_filled": -5.28, "lowest_empty": -3.23}, "HSE06-D3(BJ)": {"highest_filled": -5.51, "lowest_empty": -3.03}}, "dipole_e_Å": 0.0}, {"state": "the leaving gas", "is": "a molecule of H₂", "lengths_Å": {"H86–H83": 0.74}, "stiff_vibrations_per_cm": [4431], "bonded_neighbours_Å": {"H83": "H86 0.74", "H86": "H83 0.74"}, "loewdin_charges_e": {"H83": 0.04, "H86": 0.04, "mean of all atoms": 0.04}, "homo_lumo_gap_eV": {"r²SCAN+rVV10": 10.91, "HSE06-D3(BJ)": 11.49}}]}, "structures": {"about": "Positions in Å of the reacting groups and the atoms that hold them, with the vacuum along +z. The slab is periodic in its plane, so two bonded atoms may be printed a cell apart. The minima and saddles are r²SCAN+rVV10's.", "the path's start": "Si2 3.84 1.37 14.88; Si3 7.69 1.37 14.87; Si5 5.76 2.71 14.88; Si17 5.77 4.08 12.97; H83 5.77 3.59 16.09; As85 8.31 1.57 18.88; H86 7.81 2.67 17.96; H87 9.54 1.35 18.02; H88 9.04 2.57 19.75", "the saddle": "Si2 3.84 1.36 14.89; Si3 7.70 1.36 14.87; Si5 5.77 2.68 14.92; Si17 5.77 4.06 12.99; H83 5.40 4.23 15.81; As85 5.95 3.09 17.72; H86 5.27 4.45 16.72; H87 7.22 3.80 17.32; H88 6.56 2.68 19.09", "the path's end": "Si2 3.85 1.35 14.86; Si3 7.69 1.34 14.86; Si5 5.78 2.68 14.91; Si17 5.77 4.08 13.01; H83 5.78 6.84 18.25; As85 5.71 3.79 17.04; H86 6.11 7.49 18.38; H87 7.22 3.78 17.19; H88 5.59 2.43 17.72"}, "run_times": ["relaxations with the learned potential PET-MAD and D3(BJ) (84 atoms): 15 s on 8 vCPUs (Intel Xeon).", "search for the step's paths with the learned potential PET-MAD and D3(BJ) (88 atoms): 1,374 s on 16 vCPUs (AMD EPYC).", "r²SCAN+rVV10 relaxation in our DFT code, with the learned potential PET-MAD choosing the steps, 4 runs (84 to 88 atoms): 30 to 70 s each on 16 vCPUs (AMD EPYC).", "r²SCAN+rVV10 single point in our DFT code, with a search for lower electronic states, 7 runs (84 to 88 atoms): 48 to 149 s each on 16 vCPUs (AMD EPYC).", "r²SCAN+rVV10 relaxation of a molecule in our DFT code, with the learned potential PET-MAD choosing the steps, 2 runs (2 to 4 atoms): 11 to 14 s each on 8 vCPUs (AMD EPYC).", "r²SCAN+rVV10 single point of a molecule in our DFT code, with a search for lower electronic states, 2 runs (2 to 4 atoms): 15 to 18 s each on 8 vCPUs (AMD EPYC).", "r²SCAN+rVV10 search for saddles and their ends in our DFT code, with the learned potential PET-MAD choosing the steps (88 atoms): 1,779 s on 16 vCPUs (AMD EPYC).", "rev-vdW-DF2 single point of a molecule in our DFT code, with a search for lower electronic states, 2 runs (2 to 4 atoms): 10 to 11 s each on 8 vCPUs (AMD EPYC).", "RPBE single point of a molecule in our DFT code, with a search for lower electronic states, 2 runs (2 to 4 atoms): 5 to 7 s each on 8 vCPUs (AMD EPYC).", "HSE06-D3(BJ) single point of a molecule in our DFT code, with a search for lower electronic states, 2 runs (2 to 4 atoms): 9 to 12 s each on 8 vCPUs (AMD EPYC).", "ωB97M-V single point of a molecule in our DFT code, with a search for lower electronic states, 2 runs (2 to 4 atoms): 27 to 36 s each on 8 vCPUs (AMD EPYC).", "rev-vdW-DF2 single point in our DFT code, with a search for lower electronic states (84 atoms): 33 s on 16 vCPUs (AMD EPYC).", "RPBE single point in our DFT code, with a search for lower electronic states (84 atoms): 25 s on 16 vCPUs (AMD EPYC).", "HSE06-D3(BJ) single point in our DFT code, with a search for lower electronic states (84 atoms): 15 s on one H200.", "ωB97M-V single point in our DFT code, with a search for lower electronic states (84 atoms): 38 s on one H200.", "rev-vdW-DF2 single points on 4 structures in our DFT code, with a search for lower electronic states (88 atoms): 161 s on 16 vCPUs (AMD EPYC).", "RPBE single points on 4 structures in our DFT code, with a search for lower electronic states (88 atoms): 132 s on 16 vCPUs (AMD EPYC).", "HSE06-D3(BJ) single points on 4 structures in our DFT code, with a search for lower electronic states (88 atoms): 50 s on one H200.", "ωB97M-V single points on 4 structures in our DFT code, with a search for lower electronic states (88 atoms): 164 s on one H100.", "r²SCAN+rVV10 force constants by finite differences in our DFT code, 5 runs (84 to 88 atoms): 230 to 518 s each on 16 vCPUs (AMD EPYC).", "r²SCAN+rVV10 force constants by finite differences in our DFT code, 2 runs (2 to 4 atoms): 20 to 38 s each on 8 vCPUs (AMD EPYC).", "single points of a molecule or a capped cluster in HSE06-D3(BJ), ωB97M-V, r²SCAN+rVV10, in a triple-zeta basis, in our DFT code, 7 runs (2 to 18 atoms): 3 to 12 s each on 8 vCPUs (AMD EPYC).", "CCSD(T) of a molecule or a capped cluster in a triple-zeta basis, with MP2 in a quadruple-zeta one, in our DFT code, 3 runs (2 to 14 atoms): 4 to 33 s each on 8 vCPUs (AMD EPYC).", "CCSD(T) of a molecule or a capped cluster in a triple-zeta basis, with MP2 in a quadruple-zeta one, in our DFT code, 4 runs (16 to 18 atoms): 36 to 67 s each on 16 vCPUs (AMD EPYC)."]}